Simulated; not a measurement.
{"formula": "Mn3V2O8", "space_group": "I-4", "property": "relaxed structure and formation energy", "method": {"name": "r²SCAN+U (U = 1.7 eV on Mn and 1 eV on V)", "program": "dft", "known_error": "On oxides and halides with a U in our tests, it missed measured formation enthalpies by 0.03 eV per atom and volumes by 1% on average. Its competing phases and elements may have used any of our builds. Put on one zero, their energies agreed within 0.13 meV per atom in nine of ten, but about one magnetic run in fifty ended in another state."}, "notes": ["A learned potential took the relaxation's first steps, and DFT finished it. No distortion of lower symmetry was looked for, except any that an order of spins or orbitals brings, so the crystal may be unstable against one.", "The hull is built from a list of measured and predicted phases of these elements, in the same method. Most of those were relaxed by a learned potential and then loosely by DFT, which in a few left the potential's cell as it was.", "The energies of the metals with a U, and of O₂, F₂ and Cl₂, each have a shift that is fitted to measured formation enthalpies.", "A label such as Mn1 counts that element's sites, in the structure's order.", "The formation energy is relative to Mn's fitted energy, V's fitted energy and O₂'s fitted energy.", "In our tests on oxides of divalent Mn or Ni, the gap in r²SCAN with a U was mostly too narrow, by up to 1.8 eV.", "r²SCAN+U can choose the wrong magnetic order, or give one to a crystal that really has none."], "values": {"formation_energy_eV_per_atom": -2.287, "energy_above_hull_meV_per_atom": 14, "band_gap_eV": 1.9, "gap_is_direct": false, "least_direct_gap_eV": 1.91, "density_g_per_cm3": 4.1, "volume_Å3_per_atom": 12.29, "magnetic_order": "ferrimagnetic", "kind_of_order_is_decided_in_this_method": true, "net_moment_μB_per_formula_unit": 1.67, "dimensions_of_bonding": 3, "is_polar": false, "nearest_neighbours_Å": {"V–O": 1.7, "Mn–O": 2.07}, "neighbours": {"Mn1": "8 O (4 at 2.19 and 4 at 2.76 Å)", "Mn2 and Mn3": "6 O at 2.13 to 2.28 Å [MnO₆ octahedron, angles 79 to 104°]", "Mn4": "6 O at 2.07 to 2.32 Å [MnO₆ octahedron, uneven bonds, angles 74 to 101°]", "V1, V2 and V3": "4 O at 1.70 to 1.78 Å [VO₄ tetrahedron, angles 101 to 120°]", "O1": "1 V at 1.78 Å and 3 Mn (1 at 2.17, 1 at 2.19 and 1 at 2.32 Å)", "O2, O4, O5 and O6": "1 V at 1.70 to 1.72 Å and 2 Mn at 2.07 to 2.28 Å", "O3": "1 V at 1.73 Å and 3 Mn (1 at 2.15, 1 at 2.20 and 1 at 2.76 Å)"}, "shortest_distances_of_other_pairs_Å": {"Mn–V": 2.88, "Mn–Mn": 3.1, "V–V": 3.87}, "lowest_mixture_of_other_formulas": [{"formula": "Mn2V2O7", "space_group": "C2/m", "share_of_atoms": 0.677, "formation_energy_eV_per_atom": -2.33}, {"formula": "Mn5VO8", "space_group": "C2/m", "share_of_atoms": 0.287, "formation_energy_eV_per_atom": -2.155, "structure_is_from": "the Materials Project"}, {"formula": "MnV2O4", "space_group": "I4_1/a", "share_of_atoms": 0.036, "formation_energy_eV_per_atom": -2.418, "structure_is_from": "the Materials Project"}], "energy_above_that_mixture_meV_per_atom": -4}, "measured": ["Measured on Mn3V2O8 (Cmce): volume 11.99 Å³/atom (diffraction)."], "structure": {"cell": {"a": 7.005, "c": 19.534}, "sites": [["Mn", "2a", 0, 0, 0], ["Mn", "4e", 0, 0, 0.2726], ["Mn", "4f", 0, 0.5, 0.0246], ["Mn", "8g", 0.2396, 0.245, 0.3733], ["V", "2b", 0, 0, 0.5], ["V", "2c", 0, 0.5, 0.25], ["V", "8g", 0.1504, 0.7529, 0.8759], ["O", "8g", 0.0034, 0.2764, 0.9476], ["O", "8g", 0.0035, 0.199, 0.811], ["O", "8g", 0.043, 0.2727, 0.1009], ["O", "8g", 0.0514, 0.2251, 0.6449], ["O", "8g", 0.0471, 0.2943, 0.2948], ["O", "8g", 0.0536, 0.2047, 0.4553]], "relaxed_in": "r²SCAN+U (U = 1.7 eV on Mn and 1 eV on V)", "before_relaxation": {"source": "a calculated one from the Materials Project", "space_group": "I-4", "cell": {"a": 6.967, "c": 19.337}, "sites": [["Mn", "2a", 0, 0, 0], ["Mn", "4e", 0, 0, 0.2719], ["Mn", "4f", 0, 0.5, 0.025], ["Mn", "8g", 0.2412, 0.2458, 0.3729], ["V", "2b", 0, 0, 0.5], ["V", "2c", 0, 0.5, 0.25], ["V", "8g", 0.1547, 0.7518, 0.8752], ["O", "8g", 0.0014, 0.2771, 0.9481], ["O", "8g", 0.0071, 0.1989, 0.8107], ["O", "8g", 0.0374, 0.2746, 0.1009], ["O", "8g", 0.0437, 0.2244, 0.6472], ["O", "8g", 0.0455, 0.2897, 0.2953], ["O", "8g", 0.0524, 0.2083, 0.4543]]}}, "notes_on_the_results": {"notes": ["Through its 6 to 8 O, each Mn shares edges with 2 to 8 Mn and 0 to 4 V, and corners with 0 to 2 Mn and 0 to 6 V. Through their 4 O, V1 and V2 each share corners with 8 Mn. Through its 4 O, V3 shares edges with 2 Mn, and corners with 6 Mn.", "The crystal lies 14 meV per atom above another structure of this formula, a measured one (COD 1563129) in space group Cmce. That structure has a formation energy of −2.300 eV per atom and 11.9 Å³ per atom, and is listed with 26 atoms in its primitive cell. On its own mesh of k-points, that structure's gap is 2.2 eV in r²SCAN+U (a full calculation may find another magnetic order, and a gap that differs by about 1 eV).", "Occupations of the d shells' natural orbitals, out of 1 for each spin, with U = 1.7 eV on Mn and 1 eV on V: Mn1, majority 1.00 × 2, 0.99 × 3 and minority 0.08, 0.05 × 2, 0.03 × 2; Mn2, majority 0.99 × 3, 0.97 × 2 and minority 0.09, 0.08, 0.03 × 3; Mn3, majority 0.99 × 3, 0.97 × 2 and minority 0.09 × 2, 0.03 × 3; Mn4, majority 0.99 × 3, 0.98, 0.96 and minority 0.10, 0.09, 0.04, 0.03 × 2. Other sites are left out.", "The band gap is indirect, from Γ to the zone-boundary point k = (0.5, 0, 0.5). Both edges of the gap belong to the majority spin. The least direct gap within one spin lies at Γ. Here k is in the reciprocal axes of the conventional cell."]}, "run_times": {"relaxation_and_ground_state": ["The learned potential PET-OMat, first guess at the structure, which DFT may not use (39 atoms): 12 s on 4 vCPUs (Intel Xeon).", "r²SCAN+U single point, 85 runs (spin-polarised): from 12 s (39 atoms, 32 k-points, light settings) to 2.9 min (78 atoms, 50 k-points) on 16 vCPUs, summing to 50 min.", "r²SCAN+U relaxation, 3 runs (spin-polarised): from 23 s (39 atoms, 32 k-points, 5 steps) to 96 s (78 atoms, 16 k-points, 5 steps) on 16 vCPUs (AMD EPYC), summing to 2.6 min.", "r²SCAN+U single point with band energies, 3 runs (39 atoms, 100 k-points, spin-polarised): from 57 s (bands at 35 k-points) to 2.6 min (bands at 39 k-points) on 16 vCPUs, summing to 5.8 min.", "Together these used 16 vCPU-hours."]}}